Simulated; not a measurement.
{"formula": "MgHgSe2", "space_group": "P3m1", "property": "Seebeck coefficient against doping and temperature", "of": {"carriers": "holes"}, "method": {"name": "Boltzmann equation at a constant relaxation time, on HSE06's bands with spin–orbit coupling, as our own script fitted them to its levels and r²SCAN's", "program": "The DFT code and BoltzTraP2 26.3.1", "known_error": "In our tests on 16 doped crystals with gaps under 1 eV in r²SCAN, it missed 66 measured coefficients by 20 μV/K in the median, and nine in ten by under 70."}, "notes": ["BoltzTraP2 interpolated the bands from 151 k-points that symmetry leaves distinct, and misses further points near the edges by about 1 meV.", "Each mass is that of one parabolic band with as many holes and the same conductivity or Seebeck coefficient.", "The values without an axis are for grains of all orientations side by side.", "While one sign of carrier conducts, the coefficient depends on how the relaxation time changes with energy, and not on its length. The second set of values has scattering in proportion to the density of states, which in doped crystals missed measurements by more, nearly always falling short, and sometimes had the wrong sign.", "Doping only moves the Fermi level in the static crystal's bands, which is crude at 10²¹ per cm³. Phonon drag and polarons are left out, and whether the crystal can be so doped or so heated isn't calculated.", "The remaining notes are on the crystal's structure and ground state.", "Without spin–orbit coupling, a narrow gap in r²SCAN+rVV10 of a compound of Sb, Te, Hg or Tl can be too wide as well as too narrow."], "caution": "Some of these results are doubtful; see the notes after them.", "values": {"net_doping_per_cm3": [1e+18, 1e+19, 1e+20, 1e+21], "seebeck_coefficient_microvolt_per_K": {"300 K": [433, 246, 118, 42], "600 K": [575, 380, 207, 81], "900 K": [639, 455, 267, 114]}, "seebeck_coefficient_with_scattering_by_density_of_states_microvolt_per_K": {"300 K": [346, 158, 35, 21], "600 K": [469, 275, 112, 45], "900 K": [315, 350, 175, 67]}, "seebeck_coefficient_by_axis_microvolt_per_K": {"a": {"300 K": [431, 244, 116, 42], "600 K": [573, 378, 206, 81], "900 K": [641, 454, 266, 114]}, "c": {"300 K": [468, 278, 135, 39], "600 K": [598, 402, 220, 79], "900 K": [620, 468, 278, 122]}}, "conductivity_over_relaxation_time_1e18_per_ohm_m_s": {"300 K": [0.052, 0.48, 3.4, 25], "600 K": [0.035, 0.35, 3.1, 25], "900 K": [0.03, 0.3, 2.8, 24]}, "conductivity_over_relaxation_time_by_axis_1e18_per_ohm_m_s": {"a": {"300 K": [0.074, 0.69, 4.8, 34], "600 K": [0.049, 0.48, 4.3, 34], "900 K": [0.042, 0.41, 3.9, 33]}, "c": {"300 K": [0.0082, 0.081, 0.72, 5.9], "600 K": [0.0071, 0.071, 0.68, 5.8], "900 K": [0.0068, 0.065, 0.64, 5.7]}}, "undoped_seebeck_coefficient_microvolt_per_K": {"600 K": -656, "900 K": -450}, "undoped_seebeck_coefficient_with_scattering_by_density_of_states_microvolt_per_K": {"600 K": -867, "900 K": -576}, "undoped_seebeck_coefficient_by_axis_microvolt_per_K": {"a": {"600 K": -590, "900 K": -404}, "c": {"600 K": -863, "900 K": -591}}, "undoped_conductivity_over_relaxation_time_1e18_per_ohm_m_s": {"600 K": 0.00015, "900 K": 0.0081}, "undoped_conductivity_over_relaxation_time_by_axis_1e18_per_ohm_m_s": {"a": {"600 K": 0.00017, "900 K": 0.0092}, "c": {"600 K": 0.00011, "900 K": 0.006}}, "undoped_carriers_of_each_sign_per_cm3": {"600 K": 560000000000000.0, "900 K": 3.4e+16}, "fermi_level_below_the_valence_band_top_eV": {"300 K": [-0.07, 0.0, 0.09, 0.29], "600 K": [-0.21, -0.09, 0.05, 0.28], "900 K": [-0.38, -0.2, -0.01, 0.27]}, "conductivity_mass_in_electron_masses": {"300 K": [0.54, 0.58, 0.83, 1.1], "600 K": [0.8, 0.81, 0.91, 1.1], "900 K": [0.95, 0.95, 1.0, 1.2]}, "seebeck_mass_in_electron_masses": {"300 K": [0.63, 0.66, 0.95, 1.4], "600 K": [0.94, 0.96, 1.1, 1.4], "900 K": [1.1, 1.1, 1.2, 1.4]}, "highest_power_factor_over_relaxation_time_1e10_W_per_m_K2_s": {"300 K": 5.5, "600 K": 17, "900 K": 32}, "doping_at_that_power_factor_per_cm3": {"300 K": 3e+20, "600 K": 5e+20, "900 K": 8e+20}, "seebeck_coefficient_at_that_power_factor_microvolt_per_K": {"300 K": 85, "600 K": 113, "900 K": 125}, "with_a_coefficient_of_at_least_100_microvolt_per_K": {"highest_power_factor_over_relaxation_time_1e10_W_per_m_K2_s": {"300 K": 5.2}, "doping_at_that_power_factor_per_cm3": {"300 K": 2e+20}, "seebeck_coefficient_at_that_power_factor_microvolt_per_K": {"300 K": 101}}, "gap_of_these_bands_eV": 1.03}, "structure": {"cell": {"a": 4.279, "c": 6.94}, "sites": [["Mg", "1a", 0, 0, 0], ["Hg", "1b", "1/3", "2/3", 0.4892], ["Se", "1a", 0, 0, 0.6283], ["Se", "1b", "1/3", "2/3", 0.106]], "relaxed_in": "r²SCAN+rVV10", "starting_structure": "a calculated one from the Open Quantum Materials Database"}, "ground_state": {"method": "r²SCAN+rVV10", "program": "dft", "energy_above_hull_meV_per_atom": 38, "magnetic_order": "none"}, "notes_on_the_results": {"notes": ["The bands are r²SCAN's, corrected by a fit to HSE06's own levels at 48 k-points. Near the edges the fit misses a point that is left out of it by about 4 meV, on average.", "The bands have a gap of 1.03 eV, against a gap of 0.62 eV in r²SCAN with spin–orbit coupling.", "Within 0.3 eV of their top, the valence bands have maxima at Γ (one valley) and at a point near k = (0.01, 0.01, 0) (one valley, in one spin–orbit branch, 0.13 eV lower). Here k is in the reciprocal axes of the conventional cell. Valleys with a barrier of under 15 meV between them count as one. Where the coupling parts the spins, a valley that is named for a point may lie beside it.", "The undoped crystal's own electrons and holes change the coefficient by 10 μV/K or more up to 10¹⁸ per cm³ at 900 K, and the second set's often at heavier doping and lower temperature too. Those values hang on the gap, and on giving electrons and holes the same relaxation time.", "The undoped values hang on the gap, and the coefficient above all on the assumption that electrons and holes have the same relaxation time. At 600 and 900 K they hold only for a perfect crystal, since a real one's defects can outnumber so few carriers. At 600 K the coefficient can be tens of μV/K off, since the sums count no state over 18 kT from the Fermi level. At 300 K the gap is too wide for the sums to give them.", "The highest power factor is sought among the dopings of 10¹⁷ to 10²¹ per cm³ that give the coefficient the carriers' own sign, and leave the Fermi level within 0.5 eV of the gap. At 300 K its coefficient is under 100 μV/K in size, so the carriers' own conduction of heat would leave a poor thermoelectric."]}, "run_times": {"this_property": ["r²SCAN single point, 2 runs (4 atoms): 5 s (108 k-points) and 10 s (450 k-points) on 4 vCPUs (AMD EPYC).", "r²SCAN single point with band energies, 2 runs (4 atoms, 243 k-points): 5 s (bands at 4 k-points) and 13 s (bands at 173 k-points) on 4 vCPUs (AMD EPYC).", "r²SCAN+SOC single point with band energies, 2 runs (4 atoms, 240 k-points): 9 s (bands at 56 k-points) and 11 s (bands at 54 k-points) on 16 vCPUs (AMD EPYC).", "r²SCAN+SOC single point with band energies, 4 runs (4 atoms, 240 k-points): from 17 s (bands at 6 k-points) to 21 s (bands at 41 k-points) on 4 vCPUs (AMD EPYC), summing to 74 s.", "Gaussian-process model of a hybrid's correction to the bands, 3 runs: 1 to 2 s each on 4 vCPUs (AMD EPYC), summing to 4 s.", "HSE06+SOC single point with band energies, 2 runs (4 atoms, 75 k-points, light settings): 80 s (bands at 16 k-points) and 90 s (bands at 20 k-points) on 16 vCPUs (AMD EPYC).", "BoltzTraP2, band interpolation and Boltzmann transport (4 atoms, 8 bands, 151 irreducible k-points): 13 s on 4 vCPUs (AMD EPYC).", "BoltzTraP2, band interpolation and search for valleys (4 atoms, 8 bands, 151 irreducible k-points): 12 s on 4 vCPUs (AMD EPYC).", "Together these used 60 vCPU-minutes."]}}